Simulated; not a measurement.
{"formula": "Gd2Pt3InGa4", "space_group": "Cmc2_1", "property": "relaxed structure and formation energy", "method": {"name": "r²SCAN", "program": "dft", "known_error": "On alloys and other crystals with few anions or none in our tests, it missed measured formation enthalpies by 0.05 eV per atom and volumes by 1.5% on average. Its competing phases and elements may have used any of our builds. Put on one zero, their energies agreed within 0.13 meV per atom in nine of ten, but about one magnetic run in fifty ended in another state."}, "notes": ["A learned potential took the relaxation's first steps, and DFT finished it. No distortion of lower symmetry was looked for, except any that an order of spins or orbitals brings, so the crystal may be unstable against one.", "The values with spin–orbit coupling rest on a further run, with no atom moved and the spins started along c. All the others leave it out.", "The hull is built from a list of measured and predicted phases of these elements, in the same method. Most of those were relaxed by a learned potential and then loosely by DFT, which in a few left the potential's cell as it was.", "In our tests the cohesive energies of 22 transition metals missed by 0.4 eV per atom on average, and a compound carries its elements' errors in proportion.", "The states at the Fermi level are averaged over about 0.1 eV.", "A label such as Gd1 counts that element's sites, in the structure's order.", "Our list of phases has no other structure of this formula, so none was compared.", "r²SCAN can choose the wrong magnetic order in a metal."], "caution": "Some of these results are doubtful; see the notes after them.", "values": {"formation_energy_eV_per_atom": -0.954, "energy_above_hull_meV_per_atom": 0, "cohesive_energy_eV_per_atom": 4.84, "band_gap_eV": 0.0, "states_at_fermi_level_per_eV_per_atom": 0.42, "unenhanced_sommerfeld_coefficient_mJ_per_K2_per_mol_of_atoms": 0.99, "density_g_per_cm3": 11.46, "volume_Å3_per_atom": 18.75, "magnetic_order": "antiferromagnetic", "kind_of_order_is_decided_in_this_method": false, "net_moment_μB_per_formula_unit": 0.0, "formation_energy_with_spin_orbit_eV_per_atom": -0.945, "band_gap_with_spin_orbit_eV": 0.0, "states_at_fermi_level_with_spin_orbit_per_eV_per_atom": 0.42, "dimensions_of_bonding": 3, "is_polar": true, "nearest_neighbours_Å": {"Pt–Ga": 2.55, "Pt–In": 2.69, "Gd–Pt": 2.93, "Gd–Ga": 3.02}, "neighbours": {"Gd1": "5 Pt (1 at 2.93 and 4 at 3.08 Å), 6 Ga (2 at 3.02, 2 at 3.20 and 2 at 3.21 Å), 2 In at 3.47 Å and 2 Gd at 3.54 Å [1 more Pt at 3.49 Å]", "Gd2": "9 Ga at 3.06 to 3.31 Å, 6 Pt at 3.12 to 3.60 Å and 2 In at 3.56 and 3.76 Å", "Pt1": "4 Ga (2 at 2.59, 1 at 2.60 and 1 at 2.64 Å), 2 In at 2.90 Å and 3 Gd (1 at 2.93 and 2 at 3.12 Å)", "Pt2": "6 Ga (2 at 2.59, 2 at 2.60 and 2 at 2.65 Å), 1 In at 2.69 Å and 2 Gd at 3.23 Å", "Pt3": "4 Ga (2 at 2.55, 1 at 2.63 and 1 at 2.67 Å), 1 In at 2.77 Å and 5 Gd (4 at 3.08 and 1 at 3.51 Å)", "In": "4 Pt (1 at 2.69, 1 at 2.77 and 2 at 2.90 Å), 7 Ga at 2.90 to 3.42 Å and 4 Gd (2 at 3.47, 1 at 3.56 and 1 at 3.76 Å)", "Ga1": "3 Pt (2 at 2.55 and 1 at 2.64 Å), 1 Ga at 2.82 Å, 4 Gd (2 at 3.07 and 2 at 3.20 Å) and 2 In at 3.24 Å", "Ga2": "4 Pt (2 at 2.60 and 2 at 2.65 Å), 3 Ga (1 at 2.74 and 2 at 3.13 Å), 3 Gd (2 at 3.15 and 1 at 3.30 Å) and 2 In at 3.20 Å", "Ga3": "3 Pt (2 at 2.59 and 1 at 2.60 Å), 4 Ga (1 at 2.74, 1 at 2.82 and 2 at 3.13 Å), 3 Gd (2 at 3.06 and 1 at 3.28 Å) and 2 In at 3.42 Å", "Ga4": "4 Pt (2 at 2.59, 1 at 2.63 and 1 at 2.67 Å), 1 In at 2.90 Å and 5 Gd (2 at 3.02, 2 at 3.21 and 1 at 3.31 Å)"}, "shortest_distances_of_other_pairs_Å": {"Pt–Pt": 3.94}, "lowest_mixture_of_other_formulas": [{"formula": "GdPtGa2", "space_group": "Cmcm", "share_of_atoms": 0.6, "formation_energy_eV_per_atom": -0.973, "structure_is_from": "OQMD"}, {"formula": "GdPt2Ga2", "space_group": "P4/nmm", "share_of_atoms": 0.25, "formation_energy_eV_per_atom": -1.028, "structure_is_from": "Alexandria"}, {"formula": "PtIn2", "space_group": "Fm-3m", "share_of_atoms": 0.15, "formation_energy_eV_per_atom": -0.608, "structure_is_from": "the Materials Project"}], "energy_above_that_mixture_meV_per_atom": -22}, "structure": {"cell": {"a": 4.316, "b": 25.275, "c": 6.874}, "sites": [["Gd", "4a", 0, 0.017, 0], ["Gd", "4a", 0, 0.3254, 0.0171], ["Pt", "4a", 0, 0.1063, 0.7273], ["Pt", "4a", 0, 0.2697, 0.5346], ["Pt", "4a", 0, 0.4504, 0.7953], ["In", "4a", 0, 0.3756, 0.5014], ["Ga", "4a", 0, 0.1021, 0.3441], ["Ga", "4a", 0, 0.2053, 0.8305], ["Ga", "4a", 0, 0.2092, 0.2288], ["Ga", "4a", 0, 0.449, 0.1773]], "relaxed_in": "r²SCAN", "before_relaxation": {"source": "a calculated one from the Open Quantum Materials Database", "space_group": "Cmc2_1", "cell": {"a": 4.34, "b": 25.421, "c": 6.903}, "sites": [["Gd", "4a", 0, 0.0171, 0], ["Gd", "4a", 0, 0.3257, 0.0172], ["Pt", "4a", 0, 0.1061, 0.7277], ["Pt", "4a", 0, 0.2698, 0.5338], ["Pt", "4a", 0, 0.451, 0.7943], ["In", "4a", 0, 0.3756, 0.5021], ["Ga", "4a", 0, 0.1019, 0.3435], ["Ga", "4a", 0, 0.2054, 0.8279], ["Ga", "4a", 0, 0.2086, 0.2303], ["Ga", "4a", 0, 0.4491, 0.1776]]}}, "notes_on_the_results": {"notes": ["The formation energy is relative to ferromagnetic hcp Gd, fcc Pt, tetragonal In and α-Ga.", "The relaxed crystal is itself among the listed phases, one from OQMD.", "The magnetic order is undecided, since the lowest states are too close to rank with confidence."]}, "run_times": {"relaxation_and_ground_state": ["r²SCAN single point (20 atoms, 36 k-points, spin-polarised): 50 s on 4 vCPUs (AMD EPYC).", "r²SCAN single point, 19 runs (spin-polarised): from 31 s (20 atoms, 120 k-points, light settings) to 2.9 min (40 atoms, 100 k-points, light settings) on 16 vCPUs (AMD EPYC), summing to 23 min.", "r²SCAN relaxation, 2 runs (20 atoms, spin-polarised): 85 s (120 k-points, 5 steps) and 2.2 min (288 k-points, 4 steps) on 16 vCPUs (AMD EPYC).", "r²SCAN single point with band energies (40 atoms, 144 k-points, bands at 82 k-points, spin-polarised): 3.1 min on 16 vCPUs (AMD EPYC).", "r²SCAN single point with density of states (40 atoms, 30 k-points, 240-point k-mesh for the density of states, spin-polarised): 2.1 min on 16 vCPUs (AMD EPYC).", "r²SCAN+SOC single point with density of states (40 atoms, 30 k-points, 240-point k-mesh for the density of states): 4.5 min on 16 vCPUs (AMD EPYC).", "Together these used 9.7 vCPU-hours."]}}